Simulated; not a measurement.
{"material": "Cd(0001) on VN(110) (rock salt structure)", "family": "metal films on conducting carbides and nitrides", "design": {"metal": "Cd(0001)", "substrate": "VN(110)"}, "interface": "Cd(0001) on VN(110) (rock salt structure)", "metal_structure": "hcp", "model": "A clean film on a clean face, at 0 K. It is strained to a common cell with at least six of its atoms to a layer, and never to a smaller one or a multiple of that, even where the two lattices match, so it usually meets the face at many different sites. The work of adhesion is the work to part them, or twice the metal's surface energy if that is less. The contact angle follows from it by the Young–Dupré equation.", "method": "r²SCAN+rVV10 with PAW at 450 eV, in the DFT code. The learned potential PET-MAD searched for the face's reconstruction and the film's placing, and DFT relaxed the lowest that it found, with the ceramic's lower half held and the film's outer layers rigid. There is no dipole correction. Each material's crystal and surface energy, and an insulator's band edges, were calculated once beforehand, and aren't among this design's timed runs.", "check_against_measurements": {"summary": "The work of adhesion was compared with published wetting, mostly read at second hand (Samsonov 1980, Xiao 1996, Nicholas 1998, Frage 2002, and others). Nearly all is of liquid drops, whose works were divided by 0.78, the median ratio of the liquids' measured tensions to the calculated surface energies. Only six pairs on these crystals were scored, too few for a verdict. Changes between Ag, Cu, Co and Ni on TiN were 0.89 J/m² off, against 1.68 for predicting none. The one change of substrate was 2.7 J/m² off, against a single doubtful angle for Co on ZrN, so the least change is supported only for a change of metal. On TiN and TiC, Ag, Cu, Co and Sn came out 0.5 to 1.2 J/m² too high. Pairs that reacted in the laboratory or were disputed were left out, though some are allowed here, such as Co on TiC. The angle was not scored, and the height is unchecked. Those six are all on the rock salt structure. Two that were found later, Cu on Mo₂C and Ag on Ti₂SnC, were missed by 0.1 and 0.2 J/m². The second was calculated to wet fully, so its value is just twice silver's surface energy. The other structures are unchecked, as are films of Sb, Bi and compounds.", "properties": {"work of adhesion": {"bar": "missed, with an error in a change of 1.30 J/m² where at most 0.45 was allowed, on 4 independent changes where 8 were needed", "least_change_taken_as_resolved": "1.5 J/m²"}}}, "work_of_adhesion_J_per_m2": 0.92, "work_to_part_J_per_m2": 1.57, "work_to_part_before_sides_relax_J_per_m2": 1.74, "work_to_part_by_PET_MAD_J_per_m2": 1.05, "given_back_as_sides_relax_J_per_m2": {"film": 0.05, "ceramic": 0.11}, "contact_angle_degrees": 0, "metal_surface_energy_J_per_m2": 0.46, "ceramic_surface_energy_mean_of_both_faces_J_per_m2": 2.5, "first_layer_above_highest_ceramic_atom_angstrom": 2.31, "first_layer_to_nearest_ceramic_atom": {"Cd–V": {"least_angstrom": 2.85, "mean_angstrom": 2.97, "film_atoms": 11, "film_atoms_near_the_least": 11, "near_means_within_angstrom": 0.35}, "Cd–N": {"least_angstrom": 2.36, "mean_angstrom": 2.81, "film_atoms": 11, "film_atoms_near_the_least": 5, "near_means_within_angstrom": 0.35}}, "in_the_top_angstrom_of_a_cell_of_the_bare_face": "1 N and 1 V", "area_angstrom2": 82.9, "film_principal_strains": [0.0261, -0.0377], "angle_as_laid_between_film_shortest_in_plane_bond_and_face_shortest_repeat_degrees": 23.0, "k_mesh": [5, 2, 1], "structure_relaxed_by_PET_MAD": {"cell_angstrom": [[2.894, 4.093, 0.0], [-14.47, 8.185, 0.0], [0.0, 0.0, 29.23]], "elements": ["V", "V", "V", "V", "V", "V", "V", "N", "N", "N", "N", "N", "N", "N", "V", "V", "V", "V", "V", "V", "V", "N", "N", "N", "N", "N", "N", "N", "V", "V", "V", "V", "V", "V", "V", "N", "N", "N", "N", "N", "N", "N", "V", "V", "V", "V", "V", "V", "V", "N", "N", "N", "N", "N", "N", "N", "V", "V", "V", "V", "V", "V", "V", "N", "N", "N", "N", "N", "N", "N", "V", "V", "V", "V", "V", "V", "V", "N", "N", "N", "N", "N", "N", "N", "Cd", "Cd", "Cd", "Cd", "Cd", "Cd", "Cd", "Cd", "Cd", "Cd", "Cd", "Cd", "Cd", "Cd", "Cd", "Cd", "Cd", "Cd", "Cd", "Cd", "Cd", "Cd", "Cd", "Cd", "Cd", "Cd", "Cd", "Cd", "Cd", "Cd", "Cd", "Cd", "Cd", "Cd", "Cd", "Cd", "Cd", "Cd", "Cd", "Cd", "Cd", "Cd", "Cd", "Cd"], "positions_angstrom": [[-10.125, 10.233, 5.753], [-10.125, 6.14, 5.753], [-4.337, 6.14, 5.753], [-7.231, 6.14, 5.753], [-1.443, 6.14, 5.753], [-13.019, 10.233, 5.753], [-1.443, 2.047, 5.753], [-10.124, 8.187, 5.5], [-7.23, 8.187, 5.5], [-4.336, 4.094, 5.5], [-7.23, 4.094, 5.5], [-1.442, 4.094, 5.5], [-13.018, 8.187, 5.5], [1.452, 4.094, 5.5], [-11.568, 8.182, 6.801], [-8.674, 8.182, 6.801], [-5.78, 4.089, 6.801], [-5.78, 8.182, 6.801], [-2.886, 4.089, 6.801], [-14.462, 8.182, 6.801], [0.008, 4.089, 6.801], [-11.573, 10.228, 6.971], [-8.679, 10.228, 6.971], [-5.785, 6.136, 6.971], [-8.679, 6.136, 6.971], [-2.891, 6.136, 6.971], [0.003, 2.043, 6.971], [-2.891, 2.043, 6.971], [-10.129, 10.232, 8.432], [-10.129, 6.139, 8.432], [-4.341, 6.139, 8.432], [-7.235, 6.139, 8.432], [-1.447, 6.139, 8.432], [1.447, 2.046, 8.432], [-1.447, 2.046, 8.432], [-10.129, 8.185, 8.432], [-7.235, 8.185, 8.432], [-4.341, 4.093, 8.432], [-7.235, 4.093, 8.432], [-1.447, 4.093, 8.432], [-13.023, 8.185, 8.432], [1.447, 4.093, 8.432], [-11.563, 8.378, 9.799], [-8.695, 8.374, 9.803], [-5.83, 4.233, 9.827], [-5.745, 8.378, 9.822], [-2.883, 4.268, 9.798], [-0.006, 0.148, 9.808], [-0.015, 4.233, 9.821], [-11.581, 10.343, 9.903], [-8.675, 10.354, 9.905], [-5.776, 6.243, 9.888], [-8.697, 6.265, 9.886], [-2.898, 6.239, 9.89], [-0.003, 2.14, 9.899], [-2.898, 2.143, 9.899], [-10.088, 10.333, 11.506], [-10.128, 6.242, 11.516], [-4.402, 6.211, 11.528], [-7.24, 6.181, 11.404], [-1.432, 6.219, 11.489], [1.408, 2.141, 11.528], [-1.506, 2.121, 11.508], [-10.107, 8.297, 11.305], [-7.216, 8.29, 11.286], [-4.359, 4.18, 11.286], [-4.35, 8.246, 11.304], [-1.469, 4.172, 11.304], [-13.024, 8.289, 11.316], [1.429, 4.18, 11.321], [-11.549, 8.358, 12.58], [-8.637, 8.323, 12.598], [-5.808, 4.128, 12.612], [-5.776, 8.4, 12.615], [-2.936, 4.242, 12.603], [2.879, 4.184, 12.597], [-0.049, 4.169, 12.599], [-11.573, 10.348, 12.807], [-8.67, 10.373, 12.816], [-5.821, 6.242, 12.752], [-8.652, 6.287, 12.789], [-2.907, 6.229, 12.796], [-0.034, 2.127, 12.792], [-2.921, 2.142, 12.819], [-2.097, 2.684, 15.045], [0.51, 3.818, 15.48], [-4.532, 4.497, 15.25], [-1.899, 5.615, 15.113], [-7.071, 6.436, 14.792], [-4.334, 7.613, 15.183], [-9.484, 8.226, 15.399], [-6.846, 9.311, 15.328], [-11.757, 10.13, 15.14], [-12.053, 7.136, 15.158], [-14.292, 9.021, 15.585], [-3.08, 4.523, 18.118], [-0.455, 5.67, 17.876], [-5.469, 6.322, 17.596], [-2.833, 7.472, 18.124], [-7.784, 8.139, 18.209], [-8.055, 5.192, 18.007], [-10.17, 10.052, 17.873], [-10.425, 7.028, 18.049], [-12.531, 11.933, 18.264], [-12.755, 8.924, 18.238], [-0.724, 2.675, 18.094], [-2.34, 2.794, 20.945], [0.291, 3.91, 20.945], [-4.707, 4.654, 20.945], [-2.076, 5.771, 20.945], [-7.075, 6.515, 20.945], [-4.444, 7.631, 20.945], [-9.443, 8.375, 20.945], [-6.812, 9.491, 20.945], [-11.811, 10.235, 20.945], [-12.074, 7.259, 20.945], [-14.442, 9.119, 20.945], [-3.041, 4.406, 23.73], [-0.41, 5.522, 23.73], [-5.409, 6.267, 23.73], [-2.778, 7.383, 23.73], [-7.777, 8.127, 23.73], [-8.04, 5.15, 23.73], [-10.145, 9.987, 23.73], [-10.408, 7.011, 23.73], [-12.512, 11.848, 23.73], [-12.776, 8.871, 23.73], [-0.673, 2.546, 23.73]]}, "structure_relaxed_by_DFT": {"cell_angstrom": [[2.894, 4.093, 0.0], [-14.47, 8.185, 0.0], [0.0, 0.0, 29.23]], "elements": ["V", "V", "V", "V", "V", "V", "V", "N", "N", "N", "N", "N", "N", "N", "V", "V", "V", "V", "V", "V", "V", "N", "N", "N", "N", "N", "N", "N", "V", "V", "V", "V", "V", "V", "V", "N", "N", "N", "N", "N", "N", "N", "V", "V", "V", "V", "V", "V", "V", "N", "N", "N", "N", "N", "N", "N", "V", "V", "V", "V", "V", "V", "V", "N", "N", "N", "N", "N", "N", "N", "V", "V", "V", "V", "V", "V", "V", "N", "N", "N", "N", "N", "N", "N", "Cd", "Cd", "Cd", "Cd", "Cd", "Cd", "Cd", "Cd", "Cd", "Cd", "Cd", "Cd", "Cd", "Cd", "Cd", "Cd", "Cd", "Cd", "Cd", "Cd", "Cd", "Cd", "Cd", "Cd", "Cd", "Cd", "Cd", "Cd", "Cd", "Cd", "Cd", "Cd", "Cd", "Cd", "Cd", "Cd", "Cd", "Cd", "Cd", "Cd", "Cd", "Cd", "Cd", "Cd"], "positions_angstrom": [[-10.125, 10.233, 5.753], [-10.125, 6.14, 5.753], [-4.337, 6.14, 5.753], [-7.231, 6.14, 5.753], [-1.443, 6.14, 5.753], [-13.019, 10.233, 5.753], [-1.443, 2.047, 5.753], [-10.124, 8.187, 5.5], [-7.23, 8.187, 5.5], [-4.336, 4.094, 5.5], [-7.23, 4.094, 5.5], [-1.442, 4.094, 5.5], [-13.018, 8.187, 5.5], [1.452, 4.094, 5.5], [-11.568, 8.182, 6.801], [-8.674, 8.182, 6.801], [-5.78, 4.089, 6.801], [-5.78, 8.182, 6.801], [-2.886, 4.089, 6.801], [-14.462, 8.182, 6.801], [0.008, 4.089, 6.801], [-11.573, 10.228, 6.971], [-8.679, 10.228, 6.971], [-5.785, 6.136, 6.971], [-8.679, 6.136, 6.971], [-2.891, 6.136, 6.971], [0.003, 2.043, 6.971], [-2.891, 2.043, 6.971], [-10.129, 10.232, 8.432], [-10.129, 6.139, 8.432], [-4.341, 6.139, 8.432], [-7.235, 6.139, 8.432], [-1.447, 6.139, 8.432], [1.447, 2.046, 8.432], [-1.447, 2.046, 8.432], [-10.129, 8.185, 8.432], [-7.235, 8.185, 8.432], [-4.341, 4.093, 8.432], [-7.235, 4.093, 8.432], [-1.447, 4.093, 8.432], [-13.023, 8.185, 8.432], [1.447, 4.093, 8.432], [-11.571, 8.312, 9.796], [-8.696, 8.334, 9.842], [-5.782, 3.922, 9.809], [-5.765, 8.274, 9.84], [-2.899, 4.246, 9.817], [-0.001, -0.158, 9.827], [-0.035, 3.978, 9.84], [-11.58, 10.221, 9.909], [-8.683, 10.322, 9.898], [-5.768, 6.121, 9.858], [-8.699, 6.218, 9.858], [-2.894, 6.133, 9.897], [0.022, 1.955, 9.874], [-2.91, 2.055, 9.86], [-10.023, 10.236, 11.551], [-10.044, 6.176, 11.421], [-4.445, 6.123, 11.53], [-7.294, 6.093, 11.305], [-1.346, 6.156, 11.516], [1.365, 2.029, 11.46], [-1.388, 2.079, 11.355], [-10.082, 8.211, 11.337], [-7.208, 8.201, 11.305], [-4.348, 4.093, 11.309], [-4.338, 8.154, 11.303], [-1.459, 4.12, 11.309], [-13.014, 8.17, 11.334], [1.411, 4.085, 11.317], [-11.535, 8.323, 12.574], [-8.603, 8.075, 12.614], [-5.798, 3.922, 12.596], [-5.767, 8.389, 12.599], [-2.908, 4.264, 12.588], [2.864, 4.085, 12.573], [-0.036, 3.842, 12.595], [-11.576, 10.264, 12.751], [-8.631, 10.266, 12.721], [-5.832, 6.139, 12.664], [-8.634, 6.187, 12.843], [-2.887, 6.141, 12.814], [-0.032, 1.932, 12.835], [-2.87, 2.03, 12.682], [-2.17, 2.705, 14.899], [0.432, 3.89, 15.402], [-4.574, 4.527, 15.204], [-1.974, 5.669, 15.15], [-6.969, 6.439, 14.797], [-4.357, 7.619, 15.163], [-9.477, 8.3, 15.33], [-6.836, 9.372, 15.16], [-11.755, 10.204, 15.102], [-12.044, 7.174, 15.16], [-14.333, 9.093, 15.345], [-3.051, 4.496, 17.956], [-0.428, 5.651, 17.795], [-5.434, 6.337, 17.683], [-2.804, 7.469, 17.932], [-7.77, 8.168, 17.991], [-8.054, 5.237, 17.757], [-10.157, 10.058, 17.842], [-10.416, 7.054, 17.928], [-12.506, 11.924, 18.031], [-12.763, 8.939, 17.979], [-0.696, 2.641, 17.918], [-2.328, 2.814, 20.64], [0.303, 3.93, 20.64], [-4.696, 4.675, 20.64], [-2.065, 5.791, 20.64], [-7.064, 6.535, 20.64], [-4.433, 7.651, 20.64], [-9.432, 8.395, 20.64], [-6.801, 9.512, 20.64], [-11.799, 10.256, 20.64], [-12.062, 7.279, 20.64], [-14.43, 9.14, 20.64], [-3.03, 4.427, 23.426], [-0.399, 5.543, 23.426], [-5.398, 6.287, 23.426], [-2.767, 7.403, 23.426], [-7.765, 8.147, 23.426], [-8.028, 5.171, 23.426], [-10.133, 10.008, 23.426], [-10.396, 7.031, 23.426], [-12.501, 11.868, 23.426], [-12.764, 8.891, 23.426], [-0.662, 2.566, 23.426]]}, "work_of_adhesion_is_capped": "The calculated work to part is larger than the metal's own work of cohesion, so the work of adhesion is the latter. The work to part is the interface's, and a margin of under about 0.1 J/m² doesn't settle which would break first.", "run_times": ["search of a film's placings with PET-MAD (128 atoms): 121 s on 16 vCPUs (AMD EPYC).", "r²SCAN+rVV10 relaxation of a slab, 5 runs (44 to 128 atoms): 148 to 2,224 s each on 16 vCPUs (AMD EPYC, Intel Xeon)."]}